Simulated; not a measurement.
{"material": "amorphous Sn₆₅Ga₂₉In₆ oxide", "nominal_atomic_percent": {"Ga": 10.27, "In": 2.12, "O": 64.6, "Sn": 23.01}, "how_its_cells_were_made": "The learned potential PET-MAD-S 1.6 cooled 6 melts of about 98 atoms (starting temperature 3300 to 3700 K) at 73 to 82 K/ps, with its pressure corrected to DFT's, to 45% of their starting temperature, and then to 300 K in a few ps. VASP, in r²SCAN+rVV10 without spin, then relaxed each glass's atoms and volume at 0 K. Springs kept the hot anions from pairing. So fast a quench leaves more disorder than a real glass has, and the composition may really crystallise or unmix.", "cell": "Number 4 of 6. One cell's values scatter about the glass's.", "atoms_in_the_cell": {"Ga": 10, "In": 2, "O": 62, "Sn": 22}, "structure": {"method": "A learned potential's quench, last relaxed in r²SCAN+rVV10 by our DFT code.", "cubic_cell_side_angstrom": 10.462, "positions_angstrom": {"Ga": [[7.3, 0.71, 0.96], [5.34, 4.1, 5.3], [8.58, 7.45, 8.95], [8.04, 5.15, 6.58], [7.39, 3.73, 9.71], [6.28, 6.5, 3.85], [9.59, 9.87, 7.35], [9.68, 2.64, 1.12], [10.16, 6.89, 5.98], [2.93, 10.01, 1.69]], "In": [[3.47, 7.62, 3.32], [3.55, 3.17, 7.74]], "O": [[2.49, 8.45, 5.32], [6.12, 2.08, 0.3], [9.13, 4.08, 0.14], [4.38, 5.03, 6.63], [7.09, 8.86, 4.43], [7.58, 7.23, 0.12], [9.79, 3.16, 2.94], [0.72, 1.97, 0.26], [6.98, 9.76, 2.18], [2.04, 3.66, 2.69], [2.06, 6.89, 9.67], [5.93, 4.61, 3.63], [9.28, 5.87, 7.88], [9.18, 2.29, 5.98], [1.83, 9.33, 7.82], [2.01, 5.89, 4.42], [4.63, 6.84, 4.77], [1.56, 9.38, 0.19], [4.04, 2.86, 5.41], [3.95, 7.43, 7.56], [6.55, 10.02, 10.1], [1.75, 4.52, 10.41], [2.53, 1.46, 7.12], [6.99, 3.7, 6.03], [4.77, 7.11, 10.02], [9.62, 5.25, 5.26], [7.93, 6.74, 2.93], [10.2, 7.99, 4.39], [9.67, 8.57, 1.46], [9.01, 8.16, 6.73], [5.13, 9.8, 5.75], [2.61, 6.7, 1.69], [2.48, 1.24, 2.09], [4.13, 3.97, 1.27], [9.64, 0.05, 3.52], [6.75, 7.73, 8.18], [4.19, 4.73, 9.09], [7.01, 1.24, 4.89], [4.87, 1.8, 3.1], [10.04, 6.54, 10.18], [2.56, 0.41, 4.65], [6.95, 4.98, 8.38], [4.37, 9.88, 8.25], [7.74, 10.34, 7.12], [5.42, 1.95, 7.79], [5.37, 7.15, 2.24], [8.03, 2.4, 8.69], [3.41, 1.92, 9.72], [6.98, 6.49, 5.75], [1.16, 2.9, 4.97], [9.52, 9.08, 9.08], [10.4, 5.82, 2.22], [0.24, 0.07, 5.98], [1.21, 6.48, 7.05], [7.54, 2.1, 2.39], [4.29, 9.54, 2.93], [4.1, 9.5, 0.33], [6.83, 4.64, 0.89], [9.06, 0.91, 0.69], [10.27, 0.97, 8.28], [1.73, 8.87, 2.66], [1.3, 3.74, 7.79]], "Sn": [[7.29, 1.86, 6.95], [6.91, 8.6, 6.4], [5.06, 0.84, 9.45], [5.86, 3.28, 2.07], [8.58, 5.8, 1.21], [0.83, 7.47, 1.14], [2.45, 2.8, 0.79], [3.48, 5.62, 0.27], [3.06, 8.57, 9.15], [3.22, 10.1, 6.53], [8.67, 8.66, 3.15], [0.05, 0.11, 10.05], [0.63, 2.06, 6.77], [2.87, 2.25, 3.92], [2.99, 6.54, 6.04], [5.37, 6.15, 8.22], [0.69, 5.41, 8.79], [5.72, 0.02, 3.9], [8.77, 1.8, 4.05], [0.58, 4.61, 3.82], [0.96, 9.6, 4.4], [5.95, 8.35, 0.75]]}}, "density": {"method": "The volume that VASP's r²SCAN+rVV10 gave after the learned potential's quench.", "known_error": "It was 4% from the measured density (root mean square) in 45 oxide glasses and dense films.", "g_per_cm3": 6.57}, "thermal_conductivity": {"method": "Calculated by the harmonic theory of Allen and Feldman, in r²SCAN+rVV10 without spin, by our plane-wave PAW DFT code. That relaxed the cell's atoms again at its volume, to 0.003 eV/Å, and found its force constants by perturbation theory, at 500 eV and Γ. They were interpolated to 4×4×4 wavevectors, with the long-ranged forces of the Born charges. A mode's diffusivity sums its couplings to the others by the heat flux, and we gave that sum's delta function a Gaussian's standard deviation of 1.1 meV, which is four spacings of the lower half of the modes. The modes have Bose–Einstein statistics, and the structure is frozen at every temperature. Anharmonicity, the long free paths of sound waves, any electrons' heat and a film's interfaces are left out.", "known_error": "It usually reads low, and it failed its check on films. For about 55 bulk oxide glasses at room temperature, it gave a median 0.8 of the measured value, and 0.65 to 1.1 for eight in ten. About a quarter of those were measured as diffusivities, which we multiplied by our own heat capacities. For 19 oxide and nitride films the median was 0.8 too, but that range was 0.5 to 1.6, and it predicted the changes between one laboratory's films no better than assuming none. In–Zn and In–Ga–Zn oxides read 0.45 to 0.75, and no oxide of Hf or Zr could be checked. Other temperatures are nearly unchecked, and the cold values can be much lower still, as Si₃N₄'s was at 100 K.", "at_300_k_w_per_m_k": 0.99, "along_x_y_and_z_at_300_k_w_per_m_k": [0.979, 0.955, 1.04], "by_temperature_w_per_m_k": {"100 K": 0.512, "150 K": 0.699, "200 K": 0.831, "250 K": 0.924, "300 K": 0.99, "400 K": 1.07, "500 K": 1.12, "600 K": 1.15}}, "dielectric_response": {"method": "Perturbation theory in r²SCAN+rVV10 by our DFT code, on a shifted 2×2×2 mesh, with the ions' part from the harmonic modes at Γ. One soft mode can dominate that part in a cell.", "known_error": "These weren't themselves checked against measurements. In 356 oxide cells both constants were a median 2% above those of a method in VASP, whose static constant erred by about 25% against measured oxides. That one was 1.6 to 1.8 times too high for five of nine films with much La or Zr, and only 0.4 to 0.6 of the four highest measured constants, those of Nb₂O₅, SrTa₂O₆, LaLuO₃ and a bismuth borate.", "electronic_dielectric_constant": 4.31, "static_dielectric_constant": 16.1, "mean_born_charges_e": {"Ga": 3.11, "In": 3.45, "O": -2.11, "Sn": 4.21}}, "run_times": ["r²SCAN+rVV10 relaxation, perturbation theory with a field and Allen–Feldman sums in our DFT code (96 atoms): 543 s on 16 vCPUs (AMD EPYC)."]}